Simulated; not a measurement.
{"series": "Exchange of hydroxide, oxide or water for C₆H₅NO₂, to give Mo(VI) with 1 × picolinate, at a net charge of q", "what_changes": "the net charge q, by protons", "about": "These values are gathered from the members' own records, and the series may have further members that aren't given here. A pair of members is compared in the methods that have both. The methods disagree on it if two put it in opposite orders, each by more than any stated margin, and it's otherwise too close to tell if one is within that margin. Signs are counted likewise. A percentage is null where the mean size is within the margin. Agreement between methods doesn't show that they're right.", "quantities": [{"quantity": "log₁₀ K of exchange, with 12 outer waters", "methods_and_checks": ["Single points in def2-TZVPD and SMD water, with any CCSD(T) in a local approximation (DLPNO) and near its basis limit, on B3LYP-D4's structures and vibrations of the lowest forms that a learned potential proposed, at 25 °C. Any CCSD(T) has ωB97M-V's outer waters. All methods share their arrangements, which scatter by about 6 kJ/mol a solute, so small differences between members may be chance. We found too few measured constants of this sort to check it. As a rough guide, this is the check of our binding constants. Against 553 binding constants that were measured, or follow from measured constants, ωB97M-V's values with 12 outer waters were 2.5 powers of ten off on average (50% of their mean size), with a mean error of +1.8.", "The local approximation can err more for a metal's oxo ions than for other species. On seven such reactions it was within 0.04 eV of canonical CCSD(T) for four, and off by 1.0, 2.2 and 2.3 powers of ten for the rest, the last being for HMnO₄'s pKa with no outer waters, which it puts at −2.0 against the canonical −4.3 (about 50% off)."], "members": [{"member": "q = 0", "note": "[MoO₂(OH)₂(H₂O)] + C₆H₅NO₂ ⇌ [MoO₂(C₆H₄NO₂)(OH)(H₂O)] + H₂O. Its record lists a doubt.", "ωB97M-V": 6.9, "PBE0-D3(BJ)": 5.5, "r²SCAN-D4": 4.7}, {"member": "q = −1", "note": "[MoO₃(OH)]⁻ + C₆H₅NO₂ ⇌ [MoO₃(C₆H₄NO₂)(H₂O)]⁻.", "ωB97M-V": 2.4, "PBE0-D3(BJ)": -1.2, "r²SCAN-D4": -0.3}, {"member": "q = −2", "note": "[MoO₄]²⁻ + C₆H₅NO₂ ⇌ [MoO₃(C₆H₄NO₂)(OH)]²⁻.", "ωB97M-V": 0.2, "r²SCAN-D4": -1.3}]}, {"quantity": "log₁₀ K of exchange, with no outer waters", "methods_and_checks": ["Single points in def2-TZVPD and SMD water, with any CCSD(T) in a local approximation (DLPNO) and near its basis limit, on B3LYP-D4's structures and vibrations of the lowest forms that a learned potential proposed, at 25 °C. Each species' form was chosen by ωB97M-V, allowing for outer waters, and so needn't be its lowest without them, or in another method. We found too few measured constants of this sort to check it. As a rough guide, this is the check of our binding constants. Against 553 binding constants that were measured, or follow from measured constants, ωB97M-V's values with no outer waters were 9.3 powers of ten off on average (185% of their mean size), with a mean error of +9.3.", "The local approximation can err more for a metal's oxo ions than for other species. On seven such reactions it was within 0.04 eV of canonical CCSD(T) for four, and off by 1.0, 2.2 and 2.3 powers of ten for the rest, the last being for HMnO₄'s pKa with no outer waters, which it puts at −2.0 against the canonical −4.3 (about 50% off)."], "members": [{"member": "q = 0", "note": "[MoO₂(OH)₂(H₂O)] + C₆H₅NO₂ ⇌ [MoO₂(C₆H₄NO₂)(OH)(H₂O)] + H₂O. Its record lists a doubt.", "ωB97M-V": 5.2, "PBE0-D3(BJ)": 4.7, "r²SCAN-D4": 4.5, "LC-ωPBE-D3(BJ)": 5.6}, {"member": "q = −1", "note": "[MoO₃(OH)]⁻ + C₆H₅NO₂ ⇌ [MoO₃(C₆H₄NO₂)(H₂O)]⁻.", "ωB97M-V": 1.2, "PBE0-D3(BJ)": -0.1, "r²SCAN-D4": 1.2, "LC-ωPBE-D3(BJ)": 0.7}, {"member": "q = −2", "note": "[MoO₄]²⁻ + C₆H₅NO₂ ⇌ [MoO₃(C₆H₄NO₂)(OH)]²⁻.", "ωB97M-V": -1.8, "PBE0-D3(BJ)": -3.6, "r²SCAN-D4": -1.9, "LC-ωPBE-D3(BJ)": -2.4}]}, {"quantity": "the product's shortest bond from the centre to that ligand, in Å", "methods_and_checks": ["B3LYP-D4 in C-PCM water, with no outer waters. Each species' form was chosen by ωB97M-V, allowing for outer waters, and so needn't be its lowest without them, or in another method."], "members": [{"member": "q = 0", "note": "In [MoO₂(C₆H₄NO₂)(OH)(H₂O)].", "B3LYP-D4": 2.051}, {"member": "q = −1", "note": "In [MoO₃(C₆H₄NO₂)(H₂O)]⁻.", "B3LYP-D4": 2.164}, {"member": "q = −2", "note": "In [MoO₃(C₆H₄NO₂)(OH)]²⁻.", "B3LYP-D4": 2.278}]}]}